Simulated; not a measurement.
{"formula": "Sm3Si6N11", "space_group": "P4bm", "property": "lattice thermal conductivity", "of": {"temperature_K": 300}, "method": {"name": "the phonons' Boltzmann equation with three-phonon, four-phonon and isotope scattering, and wave-like tunnelling between branches, on forces from r²SCAN", "program": "Our DFT code, phono3py 4.13 and FourPhonon 1.3, with our own scripts for the force constants", "known_error": "Our test against measurement left out runs that failed such a check."}, "notes": ["The crystal is taken as perfectly ordered, and any mixing of its elements on one kind of site, as in a solid solution, would usually lower the conductivity, and greatly if their masses differ widely.", "The 4f levels of Sm, which scatter phonons and hold heat in a real crystal, are left out.", "An element's sites are numbered in the order in which the structure lists them.", "Wavevectors q are in the reciprocal axes of the conventional cell.", "Our tests of these vibrations against measurement had no crystal with a partly filled 4f shell in the core.", "The remaining notes are on the crystal's structure and ground state.", "Sm is calculated as trivalent, with its 4f electrons held in the core, so their moment and levels are left out. Its PAW file is pslibrary's, regenerated with an added f projector that was set by agreement with VASP.", "Sm's empty 4f level may really lie below the conduction band, and narrow the gap.", "The gap in r²SCAN is usually too narrow, unless a real 4f level lies inside it."], "caution": "Some of these results are doubtful; see the notes after them.", "structure": {"cell": {"a": 10.004, "c": 4.854}, "sites": [["Sm", "2a", 0, 0, 0], ["Sm", "4c", 0.1821, 0.6821, 0.0159], ["Si", "4c", 0.3819, 0.8819, 0.0605], ["Si", "8d", 0.0793, 0.2088, 0.5494], ["N", "2b", 0.5, 0, 0.0907], ["N", "4c", 0.3472, 0.8472, 0.7134], ["N", "8d", 0.0773, 0.2271, 0.1958], ["N", "8d", 0.0796, 0.8199, 0.6651]], "relaxed_in": "r²SCAN", "starting_structure": "a calculated one from the Materials Project"}, "values": {"conductivity_W_per_m_K": null}, "ground_state": {"method": "r²SCAN", "program": "our DFT code", "energy_above_hull_meV_per_atom": 0, "magnetic_order_without_4f_moments": "none"}, "notes_on_the_results": {"notes": ["The conductivity isn't settled, since the mesh of phonons is too coarse for it.", "The solution itself came to 7.05 W/(m K), as a mean over directions. That and the figures below may be far off, and count as no values. The force constants were fitted to the forces in 36 randomly displaced supercells, with Born charges found by perturbation theory in our DFT code with r²SCAN.", "By direction, the solution came to 5.61 W/(m K) in the plane of a and b, and 9.94 along c.", "The heat capacity is 2.11 MJ/(m³ K). In displacements as large as classical thermal motion's, the cubic forces are 12% of the harmonic ones. The strongest bonds set that figure, which says little of a loosely held atom. Over all the modes, most of which carry little heat, the phonons' widths are on average 1.0% of their frequencies. Four-phonon collisions make 4% of the scattering of those that carry the heat.", "Half of the heat is carried by phonons below 58 cm⁻¹, and nine tenths below 328, in a spectrum that reaches 1195 and whose widest gap runs from 1064 to 1165. Half is carried by free paths of over 89 nm, in modes that hold 0.43% of the heat capacity. Half is carried by phonons that are faster than 3.5 km/s, and half by those that live longer than 26 ps. These medians follow whichever modes still carry the heat, so more scattering can raise them.", "By frequency, in steps of 50 cm⁻¹ from zero, the shares of the heat are 23, 56, 3, 2, 3, 3, 2, 2 and 2%, with 5% above 450. By branch, counted from the lowest at each wavevector, the first 6 carry 29, 31, 16, 1, 1 and 1%, and the other 114 together 22%.", "These are the 8 modes with the largest shares of the heat on this mesh of 81 wavevectors, each with its number of equivalent wavevectors, its frequency, speed and lifetime, and their joint share: branch 3 at q = (0, 0, 1/9), ×2, 58 cm⁻¹, 6.8 km/s, 78 ps, 14.1%; branch 2 at q = (1/3, 0, 0), ×4, 55 cm⁻¹, 4.3 km/s, 32 ps, 8.6%; branch 1 at q = (1/3, 0, 0), ×4, 45 cm⁻¹, 3.5 km/s, 44 ps, 8.1%; branch 1 at q = (0, 0, 1/9), ×2, 32 cm⁻¹, 4.0 km/s, 120 ps, 7.6%; branch 2 at q = (0, 0, 1/9), ×2, 32 cm⁻¹, 4.0 km/s, 120 ps, 7.6%; branch 2 at q = (1/3, 0, 1/9), ×8, 61 cm⁻¹, 3.7 km/s, 24 ps, 7.4%; branch 1 at q = (1/3, 0, 1/9), ×8, 56 cm⁻¹, 3.3 km/s, 26 ps, 6.2%; branch 2 at q = (1/3, 1/3, 1/9), ×8, 69 cm⁻¹, 2.7 km/s, 18 ps, 2.5%. The modes nearest Γ also stand for the longer waves that the mesh misses, so their shares, and those of the lowest frequencies, depend on the mesh.", "It would be 4% higher without four-phonon scattering, 3% higher with one isotope of each element, and the same by relaxation times, which treat every collision as resisting the flow. Tunnelling between modes gives 9% of it, or 0.62 W/(m K), which is left out of the shares of the heat above. Our own correction for the longest sound waves, which phono3py's mesh samples poorly, gives 18% of the conductivity. In grains of 100 nm, whose walls scatter every phonon, it is 3.74 W/(m K), or 53% as much. That includes 0.62 W/(m K) of tunnelling, which was calculated again with the walls' scattering added to the modes' widths. Of the heat in those grains, tunnelling aside, half is carried below 73 cm⁻¹ and nine tenths below 439, and the lowest three branches carry 53%. With tunnelling, the conductivity within such a grain is 3.53 W/(m K) along a, 3.53 along b and 4.17 along c. Tunnelling isn't calculated again for the mean values without four-phonon scattering and with one isotope of each element, but is held at 0.62 W/(m K).", "By the fitted force constants, the lowest optical mode at Γ is 78 cm⁻¹, moving the atoms mostly along c, with 89% of its kinetic energy on Sm (87% on Sm2); and the lowest mode of the waves that double the cell, at X, is 62 cm⁻¹, moving the atoms mostly along c, with 76% of its kinetic energy on Sm (63% on Sm2 and 12% on Sm1), 12% on Si and 12% on N. A mode can be low because its atoms are heavy, so these shares needn't show which atom is held most loosely.", "A separate calculation of its harmonic spectrum, by frozen waves, found no imaginary mode at its own wavevectors."]}, "run_times": {"this_property": ["Drawing of randomly displaced supercells: 2 s on 4 vCPUs (AMD EPYC).", "Our DFT code, r²SCAN single point, 40 runs: from 11 s (120 atoms, 3 k-points) to 37 s (160 atoms, 4 k-points) on 16 vCPUs, summing to 15 min.", "Our DFT code, r²SCAN DFPT permittivity and Born charges with their ground state (40 atoms, 24 k-points, 96-point k-mesh for the field's response in a reduced basis): 63 s on one H100 GPU.", "phono3py and FourPhonon, phonon Boltzmann transport with three-phonon scattering and randomly sampled four-phonon processes, after a fit of force constants to given forces (40 atoms, 81 three-phonon q-points): 5.7 min on 16 vCPUs (AMD EPYC).", "Together these used 5.6 vCPU-hours and 63 s of an H100."]}}